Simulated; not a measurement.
{"formula": "Bi2TeS2", "space_group": "R3m", "property": "self-trapping of a carrier as a small polaron", "of": {"carrier": "electron"}, "method": {"name": "r²SCAN+rVV10 supercell at one k-point, searched from several distortions in PBEsol, with the carrier's self-interaction avoided by taking its energy from an orbital of the distorted, neutral cell and its forces from a run with a twentieth of it", "program": "VASP 6.6.1, with our DFT code for the permittivities", "known_error": "In 34 cases in oxides and halides, of which only three were free holes, it agreed with measurement on whether a carrier traps itself."}, "notes": ["A starting distortion around a single atom was calculated for Bi, and for no other element.", "Only a few of the crystal's bonds and sites were distorted, so a trap elsewhere isn't ruled out.", "The values leave out spin–orbit coupling.", "The remaining notes are on the crystal's structure and ground state.", "The ground state's two gaps alone don't show whether spin–orbit coupling has inverted the bands.", "Without spin–orbit coupling, the gap in r²SCAN+rVV10 of a compound of Pb, Bi or Po can be far wider than the real one, as it is in PbTe and Bi₂Te₃.", "With spin–orbit coupling a gap in r²SCAN+rVV10 is usually too narrow, unless the bands are inverted, so it needn't be nearer the real one than the gap without."], "values": {"trapping_energy_eV": 0.0}, "structure": {"cell": {"a": 4.135, "c": 29.173}, "sites": [["Bi", "3a", 0, 0, 0], ["Bi", "3a", 0, 0, 0.2097], ["Te", "3a", 0, 0, 0.3957], ["S", "3a", 0, 0, 0.6035], ["S", "3a", 0, 0, 0.829]], "relaxed_in": "r²SCAN+rVV10", "starting_structure": "a calculated one, made by putting other elements into a structure from the Materials Project or the Crystallography Open Database and relaxing it with the learned potential PET-OMat"}, "ground_state": {"method": "r²SCAN+rVV10", "program": "our DFT code", "energy_above_hull_meV_per_atom": 21, "magnetic_order": "none"}, "notes_on_the_results": {"notes": ["The supercell has 50 atoms, and its images lie 10.9 Å apart. In that cell, at one mean-value k-point, away from Γ, VASP relaxed four starting distortions with PBEsol, in which none bound the electron, and then the likeliest of them with r²SCAN+rVV10. In r²SCAN+rVV10, at that k-point, the undistorted cell's lowest empty orbital is 66% on Bi, 17% on Te and 17% on S, counting only what lies within spheres about the atoms, which would miss much of it if it is s-like.", "No self-trapped electron was found. From the likeliest starting structure it spread too far to count as localised in both functionals, even when the forces that it exerts on the atoms were artificially increased. So the trapping energy is given as 0. A large polaron, wider than the cell, isn't ruled out."]}, "run_times": {"this_property": ["Our DFT code, r²SCAN single point, 2 runs (5 atoms): 4 s (100 k-points) and 9 s (338 k-points) on 4 vCPUs.", "Our DFT code, r²SCAN single point with band energies, 2 runs (5 atoms, 200 k-points): 5 s (bands at 7 k-points) and 20 s (bands at 104 k-points) on 4 vCPUs (Intel Xeon).", "Our DFT code, r²SCAN DFPT Γ-point phonons, permittivity and Born charges with their ground state (5 atoms, 200 k-points, 675-point k-mesh for the density and further k-points of its own for the field's response): 1.7 min on 4 vCPUs (AMD EPYC)."]}}